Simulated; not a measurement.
{"formula": "Rb2U3WO12", "space_group": "C2/m", "property": "refractive index and optical absorption", "method": {"name": "r²SCAN+U by independent particles, moved to HSE06's gap, without excitons, local fields, phonons or spin–orbit coupling", "program": "dft", "known_error": "We have no test on magnets, and in our tests on 54 other crystals with direct gaps over 1.2 eV, it missed the refractive index measured below the gap by 3% on average."}, "notes": ["In a magnet one shift for all transitions is crude, and those within an ion's own shell, which colour many such crystals, are missing. With uranium, spin–orbit coupling could lower the edge by anything from almost nothing to about 1.2 eV, and no value from this spectrum is corrected for that. If p, d or f levels of uranium and W form a band edge, spin–orbit coupling mixes them, which can brighten a weak or forbidden transition, though not one that parity forbids, and can shrink the spread between polarisations. r²SCAN+U misplaces the f levels of uranium, so the transitions from or to them are unreliable.", "Spin–orbit coupling, which is left out, splits a partly filled f shell, and may change the gap and this spectrum markedly.", "The onsets share the error of HSE06's gap. We have no test on such magnets, and in our tests on four magnetic dioxides of actinides HSE06 missed the measured gap by 0.3 eV on average.", "The remaining notes are on the crystal's structure and ground state.", "The ground state's moments on uranium are the spins alone, without the orbital moments that spin–orbit coupling brings. The real moments on uranium, and their order, may be quite different, or they may vanish.", "In our tests on UO₂, CeO₂ and CeF₃, the gap in r²SCAN+U was about 1 to 3 eV too narrow (against the measured gaps in Chen and Kaltsoyannis, J. Phys. Chem. C 126, 11426, 2022; Lukens et al., Chemical Science, 2023; and Itoh et al., Journal of Luminescence, 2009).", "With spin–orbit coupling a gap in r²SCAN+U is usually too narrow, so it needn't be nearer the real one than the gap without.", "r²SCAN+U can choose the wrong magnetic order, or give one to a crystal that really has none.", "With a U, an order of the d orbitals can distort a crystal far more than it really does."], "caution": "The crystal's structure or ground state is in some doubt; see the notes after the results.", "structure": {"cell": {"a": 13.2, "b": 7.8, "c": 7.732, "beta": 123.62}, "sites": [["Rb", "4i", 0.3862, 0, 0.1597], ["U", "2a", 0, 0, 0], ["U", "4f", 0.25, 0.25, 0.5], ["W", "2c", 0, 0, 0.5], ["O", "4i", 0.0543, 0, 0.7859], ["O", "4i", 0.3249, 0, 0.5638], ["O", "8j", 0.1165, 0.1757, 0.5608], ["O", "8j", 0.1256, 0.1869, 0.1711]], "relaxed_in": "r²SCAN+U (U = 1 eV on uranium and 3 eV on W)", "starting_structure": "a calculated one from the Alexandria database"}, "values": {"refractive_index_at_long_wavelengths": 1.97, "electronic_permittivity": 3.86, "refractive_index_at_589_nm": 2.02, "refractive_index_at_589_nm_by_polarisation": {"at 21° from c": 2.02, "at 55° from a": 2.03, "along b": 2.03}, "birefringence_at_long_wavelengths": 0.021, "birefringence_at_589_nm": 0.017, "abbe_number": 21, "onset_of_direct_absorption_at_1_per_μm_eV": 2.91, "onset_above_band_gap_eV": 0.01, "onset_of_direct_absorption_at_10_per_μm_eV": 4.52, "direct_absorption_at_589_nm_per_μm": 0, "efficiency_of_an_ideal_solar_cell_0.5_μm_thick_by_direct_absorption_percent": 0.8}, "ground_state": {"method": "r²SCAN+U", "program": "dft", "energy_above_hull_meV_per_atom": 47, "magnetic_order": "antiferromagnetic"}, "notes_on_the_results": {"notes": ["Every transition is moved up by 1.39 eV, which makes the least direct gap 2.91 eV, as in HSE06. That is also its band gap.", "The transition across r²SCAN+U's least direct gap is forbidden or nearly so: its Kane energy 2|p|²/m is under 0.01 eV. The first transition at that point whose mean Kane energy is 1 eV or more lies 2.38 eV higher.", "Some polarisation reaches 1 per μm at 2.91 eV, and each has done so by 4.11 eV. But they don't all reach it at once until 4.31 eV.", "Up to 10 eV, the mean ε₂, smoothed by 0.1 eV, has a peak of 4.8 at 5.7 eV.", "Sunlight (AM1.5G) offers 2.4 mA/cm² above the band gap of 2.91 eV, of which a film 500 nm thick on a mirror, with no reflection at its front, absorbs 0.3. With only the radiative loss of a perfect absorber with that gap, a film's efficiency would be 0.8%.", "The remaining notes are on the crystal's structure and ground state.", "The crystal's relaxation began in space group R-3m with 18 atoms in the primitive cell, and didn't keep that symmetry.", "The ground state's band edges weren't searched for again with spin–orbit coupling, so its gap with that may be too wide."]}, "run_times": {"this_property": ["HSE06 single point with band energies, 2 runs (36 atoms, 15 k-points, bands at 5 k-points, spin-polarised): 10 to 13 min each on 32 vCPUs (Intel Xeon).", "PBEsol+U single point, 2 runs (36 atoms, 4 k-points, spin-polarised): 47 to 64 s each on 4 vCPUs (Intel Xeon).", "PBEsol+U search for the lowest filling of the orbitals (36 atoms, 4 k-points, spin-polarised, light settings): 2.4 min on 4 vCPUs (Intel Xeon).", "r²SCAN+U single point with independent-particle optics, 2 runs (36 atoms, 64 k-points, spin-polarised): 59 s (1 k-point for the optics, 138 empty bands) and 92 min (212 empty bands, k·p interpolation between the k-points) on 16 vCPUs.", "Together these used 38 vCPU-hours."]}}